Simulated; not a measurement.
{"material": "amorphous SiO₂/largely crystalline HfO₂ with an oxide layer of 50% Sm and 50% V", "family": "dipole layers between amorphous silica and largely crystalline hafnia", "design": {"dopant": "Sm", "codopant": "V", "share": 50}, "added_cations_1e14_per_cm2": {"Sm": 3.63, "V": 3.63}, "method": "Learned potentials made this structure. NEP89 quenched the two films, and PET-MAD relaxed them, and then, with every mass set to 25 u, melted the middle of the stack at 5000 K, held it at 3200 K for 4.5 ps, cooled it to 1400 K in 9 ps and then to 100 K, and relaxed it. r²SCAN in our DFT code at 500 eV (PAW, Γ point, dipole correction) then relaxed it for up to 12 steps, towards 0.12 eV/Å. Atoms tagged 0 stayed where the potentials put them, and those tagged 2 moved as one body. The undoped stacks' and crystalline oxides' values were calculated beforehand in our DFT code, with the same PAW files. A threshold shift is the vacuum step of a blank, which is the same stack with a layer of HfO₂, less this stack's. The learned potential is poor for open 4f shells, so it melted Y in place of Sm, and only the DFT relaxation tells the two apart. There Sm is trivalent, with its 4f electrons held in the core, so their levels are left out of the gap.", "check_against_measurements": "This method missed its check: for six elements, differences between mean shifts were 0.32 V off, where 0.25 was allowed and predicting no change gives 0.44. That supports a large change's direction, and not its size. The other quantities are unchecked. No measured shift was compared for Sm. No measured shift was compared for V.", "limits": "There is no silicon channel, gate metal or fixed charge, and the layer was put at the interface by hand. The potentials have no explicit long-range electrostatics. PET-MAD's energies favour large dipoles more than r²SCAN's do, so it probably exaggerates differences between layers. The slab's free faces can set its gap. The melt's height is fixed by an assumed volume for each oxide, which the added thickness mostly repeats.", "note": "This is one small glass. Its step scatters from glass to glass by 0.6 to 1.2 V, depending on the layer, so only the mean of many is a prediction. A state's shares are as our DFT code divides it among the atoms, and another division would give other shares.", "caution": "Some of these results are doubtful; see the notes after them.", "zero_of_the_shifts": "The blank only adds HfO₂ to HfO₂, which should shift nothing, yet its vacuum step lies 0.26 ± 0.05 V from that of the stack with no layer, for an unknown cause. So the zero of these shifts is unsure by about that much, and those from the blank were mostly more negative than the measured ones. This layer's mean shift is negative from the blank and positive from the stack with no layer, so the calculation doesn't show which way it moves a threshold.", "threshold_shift_of_all_cells_V": {"mean": -0.241, "standard_error": 0.066, "cells": 127, "mean_from_the_stack_with_no_layer": 0.026}, "left_out_of_the_mean_because": "the gap was under 0.2 eV", "r2SCAN": {"vacuum_step_hafnia_less_silica_eV": -2.124, "slab_gap_eV": 0.061, "highest_filled_state_shares": {"O": 0.94, "Si": 0.06, "Hf": 0.0, "V": 0.0, "Sm": 0.0}, "lowest_empty_state_shares": {"O": 0.22, "Si": 0.0, "Hf": 0.02, "V": 0.75, "Sm": 0.0}, "threshold_shift_V": 0.759, "largest_force_left_eV_per_angstrom": 0.101, "dopants": {"Sm": {"effective_coordination_number": 5.55, "oxygen_bond_angstrom": 2.329, "share_of_its_oxygens_on_Si": 0.38, "share_of_its_oxygens_on_Hf": 0.46}, "V": {"effective_coordination_number": 4.09, "oxygen_bond_angstrom": 1.733, "share_of_its_oxygens_on_Si": 0.29, "share_of_its_oxygens_on_Hf": 0.41}}, "Si_O_Si_bridges": 42, "oxygens_on_one_Si": 12, "O_O_bonds": 0}, "structure_from_the_learned_potentials": {"cell_angstrom": [10.5, 10.5, 30.0], "elements": "O O O O O Si Si O Si Si Si Si O O O O O O Si O O O Si O Si Si O Si Si O O O O O O Si O O O O Si O O O O Si Si Si O O O Si Si Si O O O O O O O Si O O O Si O O Si Si O O Hf O O O Hf Hf O O O O Hf O O Hf O O Hf O Hf O O O Hf O O O O O Hf Hf O O O O O O O Hf O O O O O O O Hf Hf Hf Hf O O O O O Hf O O Hf Hf O O Hf Hf O O Hf Hf O Hf Hf O O O O O O O V Sm V O O Sm O O V O Sm Sm O O O O V O O", "tags": "000111011101001011000011101100111010001100010100101011000010011110001111122112112121112111222211122221122222211211121122211122222212112112111221111111111111111111111111", "positions_angstrom": [[0.65, 7.372, 8.776], [7.923, 1.244, 9.005], [8.606, 9.774, 5.992], [1.603, 3.235, 13.512], [3.275, 0.242, 10.816], [7.87, 6.711, 10.164], [7.054, 9.508, 6.435], [6.749, 7.027, 11.308], [7.878, 2.922, 9.406], [5.859, 7.756, 12.478], [3.577, 5.791, 7.367], [7.494, 8.151, 15.311], [9.646, 9.429, 8.3], [1.666, 3.479, 5.44], [8.883, 7.942, 10.24], [0.365, 2.667, 7.538], [10.231, 4.657, 12.5], [0.934, 4.591, 10.248], [6.63, 6.561, 7.17], [2.725, 1.775, 7.062], [2.504, 6.864, 6.768], [7.392, 6.573, 8.615], [0.971, 1.794, 13.054], [1.167, 1.605, 11.424], [5.386, 3.588, 14.665], [6.426, 0.661, 8.742], [5.723, 0.37, 10.114], [9.964, 4.416, 10.91], [10.016, 9.482, 6.732], [9.395, 3.806, 5.668], [9.309, 2.953, 10.406], [8.789, 5.412, 10.467], [7.527, 0.369, 12.632], [0.58, 0.2, 6.549], [3.041, 0.544, 16.446], [1.262, 1.297, 7.552], [8.175, 3.65, 7.98], [7.003, 2.709, 5.741], [6.594, 3.279, 10.184], [3.525, 4.834, 11.201], [0.353, 3.848, 6.392], [1.536, 0.612, 8.98], [5.041, 6.431, 7.459], [1.975, 0.866, 13.976], [3.737, 4.37, 6.621], [3.743, 5.475, 12.657], [5.783, 1.675, 6.05], [3.136, 2.977, 6.056], [5.902, 4.329, 16.023], [4.432, 2.27, 5.323], [5.791, 0.075, 14.825], [7.929, 3.869, 6.394], [2.539, 4.419, 9.997], [2.261, 1.34, 10.239], [6.676, 9.743, 8.008], [6.801, 7.912, 6.265], [5.627, 1.62, 7.685], [6.175, 0.134, 5.609], [5.194, 9.137, 11.934], [0.434, 5.36, 7.008], [0.163, 8.031, 6.315], [10.219, 8.545, 9.542], [0.174, 9.558, 10.694], [4.659, 4.501, 13.587], [4.538, 6.858, 12.698], [0.928, 6.899, 7.221], [2.892, 5.455, 8.799], [7.207, 5.324, 6.283], [4.776, 0.062, 11.347], [0.962, 4.77, 13.572], [2.798, 2.807, 9.777], [2.233, 5.72, 13.194], [8.715, 10.476, 17.057], [1.512, 0.111, 22.664], [10.257, 8.217, 24.674], [6.458, 6.566, 20.666], [6.947, 7.674, 18.949], [3.26, 1.528, 23.147], [1.79, 0.954, 18.743], [10.368, 1.232, 21.002], [6.761, 0.158, 24.619], [1.354, 8.997, 19.049], [10.258, 6.776, 23.15], [6.629, 8.025, 13.891], [6.638, 2.712, 14.124], [9.945, 2.745, 18.479], [5.008, 7.891, 22.86], [3.258, 9.257, 20.696], [1.44, 10.462, 20.618], [5.371, 3.498, 19.591], [5.009, 9.364, 24.249], [8.52, 5.363, 22.664], [3.259, 0.159, 24.62], [8.506, 7.889, 22.862], [3.299, 2.586, 19.41], [3.168, 1.296, 21.009], [3.609, 3.85, 17.659], [6.755, 8.217, 24.677], [5.009, 2.642, 22.857], [6.76, 5.407, 24.619], [5.009, 4.114, 24.248], [1.595, 5.214, 20.551], [3.048, 8.779, 17.317], [10.262, 5.408, 24.624], [3.259, 5.409, 24.622], [3.26, 8.219, 24.675], [8.52, 0.111, 22.664], [1.511, 5.361, 22.665], [10.261, 0.157, 24.622], [10.231, 7.62, 19.409], [8.645, 1.154, 19.134], [8.509, 2.64, 22.862], [3.172, 6.578, 21.01], [10.231, 9.12, 20.86], [10.449, 6.403, 20.969], [1.508, 7.889, 22.864], [6.259, 5.995, 17.869], [3.184, 7.837, 19.226], [3.258, 6.779, 23.149], [6.757, 6.778, 23.15], [1.509, 9.364, 24.25], [3.246, 4.013, 20.832], [6.873, 0.84, 17.338], [10.125, 4.42, 17.456], [5.014, 0.115, 22.664], [10.261, 2.967, 24.671], [8.51, 9.363, 24.249], [6.757, 2.968, 24.673], [1.512, 2.64, 22.86], [1.512, 4.113, 24.249], [8.62, 10.33, 20.608], [3.261, 2.967, 24.674], [6.893, 9.211, 20.52], [4.963, 5.229, 20.551], [6.758, 1.53, 23.148], [8.021, 3.502, 18.536], [8.739, 9.117, 18.696], [8.512, 4.113, 24.249], [5.074, 10.214, 20.551], [6.706, 1.239, 20.912], [6.743, 2.059, 19.016], [10.26, 1.526, 23.148], [5.01, 5.364, 22.663], [1.279, 3.547, 19.341], [4.208, 2.521, 15.091], [3.736, 6.068, 16.306], [9.941, 1.466, 13.188], [4.948, 1.192, 12.509], [1.439, 6.455, 18.824], [6.332, 1.035, 13.565], [1.588, 4.952, 16.855], [1.818, 10.035, 17.515], [1.663, 2.776, 16.156], [8.451, 9.483, 15.37], [9.352, 0.67, 11.272], [0.436, 9.728, 16.735], [5.048, 8.724, 18.944], [2.659, 1.806, 15.308], [8.247, 6.767, 15.532], [5.115, 10.048, 16.91], [8.144, 5.188, 16.915], [4.784, 0.988, 18.933], [6.604, 8.445, 16.741], [0.547, 5.2, 15.035], [4.112, 6.036, 18.878], [4.721, 5.199, 17.26], [8.688, 6.624, 18.638], [9.799, 1.61, 16.909]]}, "structure_after_r2SCAN": {"cell_angstrom": [10.5, 10.5, 30.0], "elements": "O O O O O Si Si O Si Si Si Si O O O O O O Si O O O Si O Si Si O Si Si O O O O O O Si O O O O Si O O O O Si Si Si O O O Si Si Si O O O O O O O Si O O O Si O O Si Si O O Hf O O O Hf Hf O O O O Hf O O Hf O O Hf O Hf O O O Hf O O O O O Hf Hf O O O O O O O Hf O O O O O O O Hf Hf Hf Hf O O O O O Hf O O Hf Hf O O Hf Hf O O Hf Hf O Hf Hf O O O O O O O V Sm V O O Sm O O V O Sm Sm O O O O V O O", "tags": "000111011101001011000011101100111010001100010100101011000010011110001111122112112121112111222211122221122222211211121122211122222212112112111221111111111111111111111111", "positions_angstrom": [[0.65, 7.372, 8.776], [7.923, 1.244, 9.005], [8.606, 9.774, 5.992], [1.528, 3.075, 13.519], [3.3, 0.169, 10.728], [7.899, 6.69, 10.142], [7.054, 9.508, 6.435], [6.761, 6.886, 11.288], [7.884, 2.924, 9.4], [5.811, 7.558, 12.426], [3.577, 5.791, 7.367], [7.403, 7.749, 15.27], [9.646, 9.429, 8.3], [1.666, 3.479, 5.44], [8.847, 7.985, 10.229], [0.365, 2.667, 7.538], [10.227, 4.573, 12.454], [0.959, 4.534, 10.207], [6.63, 6.561, 7.17], [2.725, 1.775, 7.062], [2.504, 6.864, 6.768], [7.392, 6.573, 8.615], [0.894, 1.68, 12.973], [1.194, 1.569, 11.375], [5.254, 3.217, 14.616], [6.426, 0.661, 8.742], [5.786, 0.298, 10.14], [9.99, 4.377, 10.86], [10.016, 9.482, 6.732], [9.395, 3.806, 5.668], [9.324, 2.943, 10.344], [8.881, 5.438, 10.41], [7.5, 0.053, 12.627], [0.58, 0.2, 6.549], [2.828, 0.041, 16.33], [1.262, 1.297, 7.552], [8.175, 3.65, 7.98], [7.003, 2.709, 5.741], [6.615, 3.24, 10.213], [3.491, 4.715, 11.219], [0.353, 3.848, 6.392], [1.536, 0.612, 8.98], [5.041, 6.431, 7.459], [1.85, 0.634, 13.836], [3.737, 4.37, 6.621], [3.699, 5.277, 12.699], [5.783, 1.675, 6.05], [3.136, 2.977, 6.056], [5.774, 3.85, 16.034], [4.432, 2.27, 5.323], [5.791, -0.23, 14.82], [7.929, 3.869, 6.394], [2.556, 4.368, 9.961], [2.297, 1.31, 10.213], [6.676, 9.743, 8.008], [6.801, 7.912, 6.265], [5.627, 1.62, 7.685], [6.175, 0.134, 5.609], [5.135, 8.914, 11.82], [0.434, 5.36, 7.008], [0.163, 8.031, 6.315], [10.228, 8.516, 9.528], [0.264, 9.469, 10.683], [4.574, 4.24, 13.61], [4.523, 6.638, 12.71], [0.928, 6.899, 7.221], [2.892, 5.455, 8.799], [7.207, 5.324, 6.283], [4.771, -0.119, 11.288], [0.9, 4.606, 13.58], [2.842, 2.765, 9.727], [2.212, 5.533, 13.286], [8.602, 10.013, 17.083], [1.356, -0.448, 22.629], [10.1, 7.657, 24.639], [6.308, 6.049, 20.662], [6.808, 7.168, 18.932], [3.103, 0.968, 23.112], [1.679, 0.43, 18.697], [10.231, 0.711, 20.96], [6.604, -0.402, 24.583], [1.185, 8.5, 19.015], [10.101, 6.217, 23.115], [6.546, 7.784, 13.858], [6.563, 2.428, 14.076], [9.794, 2.253, 18.52], [4.852, 7.331, 22.825], [3.1, 8.727, 20.667], [1.295, 9.938, 20.579], [5.219, 2.986, 19.574], [4.852, 8.804, 24.214], [8.363, 4.803, 22.629], [3.102, -0.401, 24.585], [8.349, 7.329, 22.827], [3.167, 2.078, 19.394], [3.023, 0.76, 20.976], [3.509, 3.314, 17.62], [6.598, 7.657, 24.642], [4.852, 2.083, 22.822], [6.604, 4.848, 24.584], [4.853, 3.554, 24.212], [1.464, 4.699, 20.534], [2.877, 8.266, 17.29], [10.105, 4.848, 24.589], [3.103, 4.849, 24.587], [3.103, 7.659, 24.639], [8.364, -0.449, 22.629], [1.355, 4.801, 22.63], [10.105, -0.403, 24.587], [10.085, 7.102, 19.404], [8.505, 0.646, 19.14], [8.353, 2.08, 22.827], [3.026, 6.057, 20.984], [10.081, 8.592, 20.857], [10.298, 5.862, 20.945], [1.352, 7.33, 22.828], [6.105, 5.489, 17.901], [3.03, 7.332, 19.19], [3.101, 6.219, 23.114], [6.6, 6.218, 23.115], [1.353, 8.804, 24.214], [3.113, 3.494, 20.816], [6.762, 0.389, 17.338], [9.989, 3.896, 17.47], [4.857, -0.444, 22.628], [10.104, 2.407, 24.636], [8.353, 8.803, 24.214], [6.601, 2.408, 24.638], [1.355, 2.08, 22.825], [1.355, 3.553, 24.214], [8.468, 9.792, 20.579], [3.105, 2.408, 24.638], [6.74, 8.685, 20.493], [4.813, 4.723, 20.515], [6.602, 0.97, 23.113], [7.88, 3.013, 18.59], [8.601, 8.622, 18.697], [8.356, 3.553, 24.213], [4.914, 9.686, 20.514], [6.547, 0.7, 20.896], [6.609, 1.563, 19.013], [10.104, 0.967, 23.112], [4.854, 4.804, 22.628], [1.162, 3.031, 19.326], [4.086, 2.134, 15.024], [3.689, 5.58, 16.26], [9.859, 1.381, 13.076], [4.915, 0.905, 12.547], [1.283, 5.968, 18.822], [6.322, 0.727, 13.562], [1.479, 4.518, 16.858], [1.674, 9.545, 17.464], [1.507, 2.312, 16.082], [8.365, 9.066, 15.383], [9.261, 0.532, 11.117], [0.267, 9.238, 16.726], [4.898, 8.187, 18.922], [2.538, 1.381, 15.251], [8.123, 6.344, 15.413], [4.965, 9.581, 16.837], [8.021, 4.678, 16.786], [4.638, 0.472, 18.907], [6.518, 7.953, 16.717], [0.394, 4.969, 15.035], [3.907, 5.493, 18.85], [4.608, 4.686, 17.25], [8.546, 6.133, 18.598], [9.665, 1.154, 16.93]]}, "notes_on_the_results": {"known_limit": "Where our DFT code holds a lanthanide's 4f shell in the core, it uses pslibrary's PAW files with an added f projector. That projector was set by agreement with VASP, so a repeat in VASP isn't wholly independent. "}, "run_times": ["melt and quench of 2 cells with the learned potential PET-MAD, 64 runs (168 atoms): 2,203 to 5,305 s each on 4 vCPUs (AMD EPYC, Intel Xeon).", "r²SCAN relaxation in our DFT code, 128 runs (168 atoms): 153 to 782 s each on 16 vCPUs (AMD EPYC, Intel Xeon).", "HSE06 single point in our DFT code, 4 runs (168 atoms): 536 to 917 s each on 16 vCPUs (AMD EPYC)."]}